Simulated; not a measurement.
{"formula": "FrBi2F7", "space_group": "Cmmm", "property": "effective masses", "method": {"name": "r²SCAN without spin–orbit coupling or phonons, as the bare bands' conductivity masses, averaged over each edge's carriers at 300 K", "program": "The DFT code and BoltzTraP2 26.3.1", "known_error": "Without spin–orbit coupling, masses in compounds of Tl, Pb, Bi, Po or At can be far off, and in our tests on two lead chalcogenides were about four times the measured ones or more."}, "notes": ["A carrier's mass is the harmonic mean over directions.", "The distance to the next band is the least at one k-point, among the states within 0.1 eV of the edge.", "Spin–orbit coupling on its heavy atoms can change the masses markedly.", "Coordinates of k are in the reciprocal axes of the conventional cell.", "The remaining notes are on the crystal's structure and ground state.", "Nearly all the compounds of Fr from which the hull is built are copies of like elements' compounds, so a missing competing phase is likelier than usual.", "Without spin–orbit coupling, the gap in r²SCAN of a compound of Pb, Bi or Po can be far wider than the real one, as it is in PbTe and Bi₂Te₃.", "With spin–orbit coupling a gap in r²SCAN is usually too narrow, so it needn't be nearer the real one than the gap without."], "caution": "The crystal's structure or ground state is in some doubt; see the notes after the results.", "values": {"electron_mass_mₑ": 0.64, "electron_masses_by_direction_mₑ": {"along c": 0.22, "along b": 9.0, "along a": 14}, "electron_density_of_states_mass_mₑ": 3.4, "effective_density_of_conduction_states_at_300_K_per_cm3": 1.5e+20, "conduction_bottom_at": "near k = (0, 0.44, 0.5)", "distance_to_the_next_conduction_band_eV": 0.04, "hole_mass_mₑ": 0.8, "hole_masses_by_direction_mₑ": {"along c": 0.36, "along b": 1.4, "along a": 4.8}, "hole_density_of_states_mass_mₑ": 1.6, "effective_density_of_valence_states_at_300_K_per_cm3": 4.9e+19, "valence_top_at": "zone-boundary point k = (0, 0, 0.5)", "distance_to_the_next_valence_band_eV": 0.89}, "structure": {"cell": {"a": 7.283, "b": 11.992, "c": 4.559}, "sites": [["Fr", "2a", 0, 0, 0], ["Bi", "4j", 0, 0.3075, 0.5], ["F", "2c", 0.5, 0, 0.5], ["F", "4i", 0, 0.292, 0], ["F", "8q", 0.1868, 0.1487, 0.5]], "relaxed_in": "r²SCAN", "starting_structure": "a guess, made by putting other elements into another crystal's structure, with its cell estimated from like compounds, by learned potentials and a fit to DFT's volumes"}, "ground_state": {"method": "r²SCAN", "program": "dft", "energy_above_hull_meV_per_atom": 12, "magnetic_order": "none"}, "notes_on_the_results": {"notes": ["The remaining notes are on the crystal's structure and ground state.", "The crystal lies 12 meV per atom above another structure of this formula, one built by analogy with a form of CsSb₂F₇, in space group C2/c."]}, "run_times": {"this_property": ["r²SCAN single point with band energies, 2 runs (10 atoms, 48 k-points): 12 s (bands at 1 k-point) and 24 s (bands at 60 k-points) on 4 vCPUs (Intel Xeon).", "r²SCAN single point with band energies, 5 runs (10 atoms, 48 k-points): from 10 s (bands at 187 k-points) to 28 s (bands at 320 k-points) on 16 vCPUs (Intel Xeon), summing to 99 s.", "BoltzTraP2, band interpolation and Boltzmann transport (10 atoms, 3 bands, 723 irreducible k-points): 24 s on 4 vCPUs (AMD EPYC).", "Together these used 30 vCPU-minutes."]}}